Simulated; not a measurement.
{"formula": "Co5Al", "space_group": "Cmmm", "property": "magnetocrystalline anisotropy and orbital moments", "method": {"name": "r²SCAN with spin–orbit coupling, in the projected form, by second variation, summed by tetrahedra", "program": "dft", "known_error": "On 20 ferromagnetic metals in our tests, given their measured structures and orders, it had the measured easy direction for 16 and the anisotropy constant within a factor of two for 10, but another order can reverse its sign. r²SCAN has no unique form for spins that can tilt. On 60 random magnets with small cells, in the DFT code but with smearing, older PAW data and coarser k-meshes, the spin–orbit part in its multicollinear form, which we trust less, differed from the projected form's by a median of 21%, and had the other sign for 6. In the projected form, second variation came within 10% of self-consistent runs for 56 of the 58 of those that had both."}, "notes": ["The anisotropy field is 2K/M, the magnetic hardness is √(K/μ₀M²), and the bound on the energy product is for a coercivity as large as that field.", "The anisotropy is for 0 K, and includes the dipolar energy. We haven't tested the orbital moments against measurements.", "An element's sites are numbered as they come in the structure.", "The remaining notes are on the crystal's structure and ground state.", "r²SCAN puts the magnetic metals Cr, Fe and Co too low in energy beside many of their compounds, so one that has been made can seem unstable, most of all where that element is among its competing phases.", "r²SCAN can give a metal moments that are too large, or that the real one lacks, and can choose the wrong order."], "structure": {"cell": {"a": 3.573, "b": 10.508, "c": 3.594}, "sites": [["Co", "2a", 0, 0, 0], ["Co", "4i", 0, 0.3298, 0], ["Co", "4j", 0, 0.1721, 0.5], ["Al", "2c", 0.5, 0, 0.5]], "relaxed_in": "r²SCAN", "starting_structure": "a calculated one from the Alexandria database"}, "values": {"anisotropy_constant_MJ_per_m3": 0.42, "anisotropy_energy_meV_per_magnetic_atom": 0.035, "easy_axis": "b", "hard_axis": "a", "direction_is_clear_of_the_k_point_error": true, "anisotropy_field_T": 0.74, "magnetic_hardness_parameter": 0.51, "bound_on_the_energy_product_kJ_per_m3": 400, "spin_magnetisation_T": 1.42, "orbital_moments_μB": {"spins along b": {"Co1": 0.063, "Co2": 0.073, "Co3": 0.07}, "spins along c": {"Co1": 0.069, "Co2": 0.068, "Co3": 0.068}}}, "ground_state": {"method": "r²SCAN", "program": "dft", "energy_above_hull_meV_per_atom": 73, "magnetic_order": "ferromagnetic"}, "notes_on_the_results": {"notes": ["Spin–orbit coupling is added to the collinear state by second variation. In r²SCAN the spin moments within atomic spheres are Co1 1.70, Co2 1.74, Co3 1.80, Al −0.08 μB.", "The easiest direction is b. Spins along c cost 0.0353 meV per magnetic atom more, and along a, the hardest, 0.0486. The barrier between the first two is K = 0.42 MJ/m³, to within about 0.04 from the k-points and how they are summed.", "In meV per magnetic atom, the energy along c less that along b is made of +0.0388 from spin–orbit coupling in second variation with smearing, −0.0005 from removing the smearing and −0.0031 from the dipolar fields between the atoms (without a sample's shape). Half the change in each element's spin–orbit energy is Co +0.0401, Al −0.0005. That splits what two elements cause together equally between them, and would add up to the first part if second order were exact.", "Orbital moments are means over a site's atoms, projected on orthogonalised (Löwdin) atomic orbitals, in second variation, and positive where parallel to the atom's spin.", "The dipolar part is summed over the spin density of the run without spin–orbit coupling. It leaves out each atom's field on itself, taking an atom to be all the points that lie nearest to it. With touching spheres as the atoms, it would be −0.0030 meV per magnetic atom, in place of −0.0031.", "In its projected form, r²SCAN sees the spin density only along the direction that is being tested, so a tilt of the spins away from that direction has no exchange field.", "The finest k-mesh has 4,608 points. The directions' energies are summed on it by tetrahedra, which have no smearing but converge more slowly with the k-mesh. The density, the spin and orbital moments and the elements' shares have a Gaussian smearing of 0.1 eV. The PAW data and the cutoff, of 561 eV, are the defaults of the DFT code."]}, "run_times": {"this_property": ["r²SCAN single point (6 atoms, 576 k-points, spin-polarised): 20 s on 4 vCPUs (Intel Xeon).", "NumPy and SciPy, dipolar sum over the spin density: 3 s on 4 vCPUs (Intel Xeon).", "r²SCAN single point with force-theorem magnetic anisotropy, continued from the converged state (6 atoms, 576 k-points, 4,608-point k-mesh for the non-self-consistent bands, spin-polarised): 2.7 min on 4 vCPUs (Intel Xeon).", "Together these used 12 vCPU-minutes."]}}